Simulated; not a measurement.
{"formula": "ZrO2", "space_group": "P4_2/nmc", "property": "a dopant's or impurity's charge states, levels and formation energy", "of": {"defect": "S on O's site"}, "series": ["Guests on O's site in ZrO2 (P4_2/nmc)", "S on O's site in different crystals"], "results": {"r²SCAN": {"method": {"name": "r²SCAN supercell at one k-point, searched from several starting structures in PBEsol, corrected for its size, and set against HSE06's band edges, with the energies of the states that are stable or nearly so from a larger supercell of 144 atoms", "program": "VASP 6.6.1 for the supercells and the alignment of the band edges, and our DFT code for the host's permittivities, gap in HSE06 and competing phases, with our own scripts for the search, the relaxations and the size correction", "known_error": "As it's run here, against 16 measured levels of s and p elements on a site (12 in Si or Ge), this method was 0.09 eV off on average, or 7% of the gap (34% at worst), where guessing mid-gap is 31% off. That passed our mark. It gave no value for 2 more. The tests of the method as it's run here weren't blind: the calculation, and our rules for which values count, were refined after results on those cases had been seen, though nothing was fitted to them. Formation energies were checked only for 8 interstitial 3d metals in Si, and were 0.43 eV (16%) from measured ones on average, and mostly too low.", "formation_energies": "They are VASP's, all lowered by 0.18 eV, which is our DFT code's difference from it on single points at a charge of 0, each with its own elements. That is because VASP's PAW files here are lighter."}, "values": {"host_band_gap_in_HSE06_eV": 5.71, "stable_charges": [6, 2, 0], "further_charges_may_be_stable": true, "transition_levels": [{"charges": "+6/+2", "above_valence_band_eV": 2.46, "below_conduction_band_eV": 3.25}, {"charges": "+2/0", "above_valence_band_eV": 2.55, "below_conduction_band_eV": 3.16}], "formation_energy_with_fermi_level_at_valence_band_top_eV": {"+6": -12.15, "+2": -2.32, "+1": 1.19, "0": 2.77}, "formation_energy_with_fermi_level_in_mid_gap_eV": 2.77, "growth_for_these_energies": {"favours_the_defect": "most", "chemical_potentials_from_elements_at_0_K_eV": {"S": -1.92, "O": -4.68}, "in_equilibrium_with": ["solid ZrOS from the Materials Project"]}}, "bader_charges": {"method": "Bader's partition of r²SCAN's density in our DFT code, on VASP's structures and spins, in units of e. They are usually much smaller than formal charges.", "by_the_cell's_charge": {"+6": {"guest": 2.52, "atom_that_it_replaces": -1.35, "nearest_neighbours": [{"element": "O", "count": 3, "mean_charge": -1.37, "in_the_perfect_crystal": -1.35}]}, "+2": {"guest": -0.07, "atom_that_it_replaces": -1.35, "nearest_neighbours": [{"element": "O", "count": 1, "mean_charge": -1.23, "in_the_perfect_crystal": -1.35}]}, "0": {"guest": -1.15, "atom_that_it_replaces": -1.35, "nearest_neighbours": [{"element": "Zr", "count": 4, "mean_charge": 2.62, "in_the_perfect_crystal": 2.7}, {"element": "O", "count": 6, "mean_charge": -1.34, "in_the_perfect_crystal": -1.35}]}}}, "second_code": {"method": "Our DFT code repeated the stable states in r²SCAN as single points on VASP's structures and spins, with its own PAW files and its own energies of the elements. It then searched each for a lower electronic state, with the spin free and the atoms held. The structures, the band edges, any change in a larger supercell and any hydrogen-like estimate are taken from the first calculation, so those aren't checked.", "levels_above_valence_band": {"(+6/+2)": {"VASP_eV": 2.46, "dft_eV": 2.48, "difference_as_percent_of_the_gap": 0.4}, "(+2/0)": {"VASP_eV": 2.55, "dft_eV": 2.55, "difference_as_percent_of_the_gap": 0.0}}, "formation_energy_from_the_elements_in_mid_gap": {"VASP_eV": 5.71, "dft_eV": 5.53, "difference_as_percent": -3.2}, "search_by_charge": {"+6": "It found no state more than 0.05 eV lower.", "+2": "It found no state more than 0.05 eV lower.", "0": "It found no state more than 0.05 eV lower."}}, "g0w0": {"method": "Our DFT code ran G₀W₀ from r²SCAN, without spin–orbit coupling, on the host's own cell, with a k-mesh of 4×4×3, and on the defect's closed shells, with the supercell's 60 sites and one k-point. A closed shell's quasiparticle gives the level with the atoms held, and our own code corrects that for the cell's size, taking its charge as a point. VASP's energy of the relaxation that follows is added where an electron leaves, and subtracted where one arrives. A level that takes several electrons at once is the mean of its steps. These levels weren't converged in the cell's size or checked against measurements, and a d or f level can depend strongly on the functional from which G₀W₀ starts.", "host's_gap_eV": 6.01, "levels": {"(+2/0)": {"r²SCAN's_level_as_percent_of_HSE06's_gap": 45, "G₀W₀'s_level_above_its_valence_band_eV": 2.55, "as_percent_of_its_gap": 42, "steps": [{"from_charge": 2, "to_charge": 1, "G₀W₀'s_level_with_the_atoms_held_eV": 5.53, "r²SCAN's_relaxation_energy_eV": 2.12, "change_in_a_larger_supercell_eV": 0.33}, {"from_charge": 0, "to_charge": 1, "G₀W₀'s_level_with_the_atoms_held_eV": 0.7, "r²SCAN's_relaxation_energy_eV": 0.77, "change_in_a_larger_supercell_eV": -0.09}]}}}}, "HSE06": {"method": {"name": "HSE06 supercell at one k-point, with the atoms relaxed from where r²SCAN left them after a search in PBEsol, and corrected for its size, with r²SCAN's changes of energy in a larger supercell of 144 atoms", "program": "Our DFT code, after the semilocal runs in VASP 6.6.1, with our own scripts for the search, the relaxations and the size correction", "known_error": "As it's run here, against 18 measured levels of s and p elements on a site (13 in Si or Ge), this method was 0.08 eV off on average, or 9% of the gap (36% at worst), and mostly too high, where guessing mid-gap is 32% off. That passed our mark. The tests of the method as it's run here weren't blind: the calculation, and our rules for which values count, were refined after results on those cases had been seen, though nothing was fitted to them."}, "values": {"host_band_gap_eV": 5.71, "stable_charges": [6, 2, 0], "further_charges_may_be_stable": true, "transition_levels": [{"charges": "+6/+2", "above_valence_band_eV": 2.53, "below_conduction_band_eV": 3.18}, {"charges": "+2/0", "above_valence_band_eV": 2.6, "below_conduction_band_eV": 3.1}]}}, "DD-RSH-CAM": {"method": {"name": "DD-RSH-CAM supercell at one k-point, with the atoms relaxed from where r²SCAN left them after a search in PBEsol, and corrected for its size, with r²SCAN's changes of energy in a larger supercell of 144 atoms", "program": "Our DFT code, after the semilocal runs in VASP 6.6.1, with our own scripts for the search, the relaxations and the size correction", "known_error": "As it's run here, against 16 measured levels of s and p elements on a site (13 in Si or Ge), this method was 0.10 eV off on average, or 10% of the gap (42% at worst), and mostly too high, where guessing mid-gap is 31% off. That passed our mark. It gave no value for 2 more. The tests of the method as it's run here weren't blind: the calculation, and our rules for which values count, were refined after results on those cases had been seen, though nothing was fitted to them."}, "values": {"host_band_gap_eV": 6.64, "stable_charges": [6, 2, 0], "further_charges_may_be_stable": true, "transition_levels": [{"charges": "+6/+2", "above_valence_band_eV": 3.13, "below_conduction_band_eV": 3.5}, {"charges": "+2/0", "above_valence_band_eV": 3.18, "below_conduction_band_eV": 3.45}]}}}, "formation_energy_from_the_elements_in_mid_gap": {"about": "The guest comes from its element at 0 K, and any atom that it replaces returns to its own, so no compound limits their chemical potentials. The Fermi level is in the middle of HSE06's gap, and each method has its own lowest charge there. The elements have r²SCAN's structures and magnetic orders in each method, but for weak moments and moves worth under 0.05 eV, and any change that r²SCAN found in a larger supercell is added in each. Unless it's noted otherwise, the r²SCAN and rev-vdW-DF2 values are VASP's, shifted by our DFT code's difference from it on single points in r²SCAN. The HSE06 value comes from the same code and supercells as its levels, with no dispersion forces. The rev-vdW-DF2 value comes from single points in VASP on r²SCAN's structures and spins, at each charge within 0.5 eV of the lowest in r²SCAN. HSE06's and rev-vdW-DF2's formation energies haven't been checked against measurements.", "r²SCAN": {"program": "VASP, shifted towards our DFT code", "charge": 0, "energy_eV": 5.53}, "HSE06": {"program": "our DFT code", "charge": 0, "energy_eV": 5.17, "by_charge_with_fermi_level_at_valence_band_top_eV": {"+6": -10.16, "+2": -0.04, "0": 5.17}}, "rev-vdW-DF2": {"program": "VASP, shifted towards our DFT code", "charge": 0, "energy_eV": 5.44}, "agreement": {"on_the_sign": "they agree", "spread_eV": 0.36, "spread_as_percent_of_the_mean_size": 7}}, "explaining_quantities": {"about": "These are for the first supercell, and the charges that came out stable, except those whose energy is only an estimate. Each functional relaxes from the last one's structure, and stops once it's predicted to gain under 8 meV more (16 in r²SCAN, after its first step), so distances may be a few hundredths of an Å off its own minimum, or still the last one's. One k-point can split bonds that should be equal, by as much as 6% for a soft centre in a narrow gap, and so a splitting of that size doesn't show a real distortion. A guest's move off its site may be false too. Orbitals are Kohn–Sham ones at the supercell's one k-point, which misses the band edges, and count from that functional's own valence-band top with no correction for the cell's charge, so they aren't transition levels. The nearest atoms needn't all be bonded.", "host_band_edges_on_r²SCAN's_structure_with_the_mean_potentials_aligned": {"r²SCAN": {"valence_band_top_eV": 0.0, "conduction_band_bottom_eV": 4.59}, "HSE06": {"valence_band_top_eV": -0.72, "conduction_band_bottom_eV": 4.99}}, "host_static_permittivity_in_r²SCAN_principal_values": [18.0, 76.2, 76.2], "r²SCAN": {"moments_and_shares": "within VASP's atomic spheres", "nearest_atoms_of_the_replaced_atom_Å": {"Zr": [2.08, 2.08, 2.39, 2.39]}, "by_charge": {"+6": {"nearest_atoms_Å": {"O": [1.56, 1.56, 2.39]}, "guest_off_its_site_Å": 1.96, "largest_move_of_a_host_atom_Å": 2.04, "the_cell's_moment_μB": 0, "highest_filled_orbital": {"eV": 0.18, "percent_on_the_guest": 11}, "lowest_empty_orbital": {"eV": 4.55, "percent_on_the_guest": 3}}, "+2": {"nearest_atoms_Å": {"O": [1.67, 2.49], "Zr": [2.4, 2.42]}, "guest_off_its_site_Å": 0.12, "largest_move_of_a_host_atom_Å": 1.06, "the_cell's_moment_μB": 0, "highest_filled_orbital": {"eV": 0.68, "percent_on_the_guest": 34}, "lowest_empty_orbital": {"eV": 4.28, "percent_on_the_guest": 16}}, "0": {"no_atom_moved_in_this_functional": true, "nearest_atoms_Å": {"Zr": [2.39, 2.39, 2.53, 2.53], "O": [2.69, 2.7, 2.72, 2.72, 2.79, 2.79]}, "guest_off_its_site_Å": 0.01, "largest_move_of_a_host_atom_Å": 0.33, "the_cell's_moment_μB": 0, "highest_filled_orbital": {"eV": 0.66, "percent_on_the_guest": 33}, "lowest_empty_orbital": {"eV": 4.68, "percent_on_the_guest": 0}}}}, "HSE06": {"moments_and_shares": "Hirshfeld's and Voronoi's, in our DFT code", "nearest_atoms_of_the_replaced_atom_Å": {"Zr": [2.07, 2.07, 2.4, 2.4]}, "by_charge": {"+6": {"nearest_atoms_Å": {"O": [1.56, 2.4]}, "guest_off_its_site_Å": 1.95, "largest_move_of_a_host_atom_Å": 2.05, "the_cell's_moment_μB": 0, "highest_filled_orbital": {"eV": 0.23, "percent_on_the_guest": 17}, "lowest_empty_orbital": {"eV": 5.7, "percent_on_the_guest": 5}}, "+2": {"nearest_atoms_Å": {"O": [1.65, 2.53], "Zr": [2.43, 2.43]}, "guest_off_its_site_Å": 0.09, "largest_move_of_a_host_atom_Å": 1.05, "the_cell's_moment_μB": 0, "highest_filled_orbital": {"eV": 0.81, "percent_on_the_guest": 41}, "lowest_empty_orbital": {"eV": 5.47, "percent_on_the_guest": 22}}, "0": {"nearest_atoms_Å": {"Zr": [2.4, 2.4, 2.53, 2.54], "O": [2.69, 2.71, 2.74, 2.74, 2.8, 2.8]}, "guest_off_its_site_Å": 0.01, "largest_move_of_a_host_atom_Å": 0.34, "the_cell's_moment_μB": 0, "highest_filled_orbital": {"eV": 0.77, "percent_on_the_guest": 41}, "lowest_empty_orbital": {"eV": 5.81, "percent_on_the_guest": 2}}}}, "DD-RSH-CAM": {"moments_and_shares": "Hirshfeld's and Voronoi's, in our DFT code", "nearest_atoms_of_the_replaced_atom_Å": {"Zr": [2.06, 2.06, 2.41, 2.41]}, "by_charge": {"+6": {"nearest_atoms_Å": {"O": [1.53, 2.41]}, "guest_off_its_site_Å": 1.94, "largest_move_of_a_host_atom_Å": 2.07, "the_cell's_moment_μB": 0, "highest_filled_orbital": {"eV": 0.29, "percent_on_the_guest": 22}, "lowest_empty_orbital": {"eV": 6.62, "percent_on_the_guest": 4}}, "+2": {"nearest_atoms_Å": {"O": [1.64, 2.55], "Zr": [2.43, 2.43]}, "guest_off_its_site_Å": 0.08, "largest_move_of_a_host_atom_Å": 1.05, "the_cell's_moment_μB": 0, "highest_filled_orbital": {"eV": 0.94, "percent_on_the_guest": 44}, "lowest_empty_orbital": {"eV": 6.36, "percent_on_the_guest": 21}}, "0": {"nearest_atoms_Å": {"Zr": [2.41, 2.41, 2.56, 2.56], "O": [2.7, 2.71, 2.76, 2.76, 2.82, 2.82]}, "guest_off_its_site_Å": 0.01, "largest_move_of_a_host_atom_Å": 0.36, "the_cell's_moment_μB": 0, "highest_filled_orbital": {"eV": 0.95, "percent_on_the_guest": 46}, "lowest_empty_orbital": {"eV": 6.75, "percent_on_the_guest": 2}}}}}, "structure": {"host": {"relaxed_in": "r²SCAN", "relaxed_by": "our DFT code", "origin_choice": 2, "cell": {"a": 3.601, "c": 5.227}, "sites": [["Zr", "2a", 0.75, 0.25, 0.75], ["O", "4d", 0.25, 0.25, 0.0532]], "starting_structure": "a calculated one from the Materials Project"}, "defect_in_r²SCAN": {"supercell_vectors_Å": [[3.601, 7.202, -5.227], [3.601, 7.202, 5.227], [7.202, -3.601, -5.227]], "the_16_nearest_atoms_from_the_guest_by_charge_Å": {"+6": [["O", 0.22, -1.2, 0.95], ["O", 0.25, 1.19, 0.98], ["O", 1.37, 0.01, -0.75], ["O", -2.08, 0.0, 1.18], ["O", -0.23, -1.8, -1.69], ["O", -0.23, 1.82, -1.7], ["Zr", 1.66, 2.15, -0.42], ["Zr", 1.68, -2.14, -0.47], ["O", -2.27, -0.01, -1.58], ["Zr", -0.53, 0.03, 2.75], ["Zr", -2.29, -1.8, -0.44], ["Zr", -2.33, 1.76, -0.46], ["Zr", -0.44, 0.04, -3.05], ["O", 3.18, -1.63, 0.86], ["O", 3.22, 1.69, 0.85], ["O", -0.33, -1.83, 3.48]], "+2": [["O", -0.01, 0.01, -1.67], ["Zr", -0.11, -2.13, 1.11], ["Zr", 0.08, 2.15, 1.11], ["O", -0.01, 0.01, 2.49], ["Zr", 2.1, -0.01, -1.68], ["Zr", -2.11, 0.02, -1.68], ["O", -1.89, -1.83, -0.59], ["O", 1.88, 1.85, -0.6], ["O", 1.96, -1.86, -0.67], ["O", -1.96, 1.87, -0.66], ["O", 1.71, -1.89, 1.98], ["O", -1.74, 1.91, 1.98], ["O", 1.87, 1.88, 2.05], ["O", -1.89, -1.87, 2.06], ["O", 3.65, 0.0, -0.18], ["O", -3.67, 0.01, -0.18]], "0": [["Zr", -0.08, -2.04, 1.24], ["Zr", 0.05, 2.05, 1.23], ["Zr", 1.86, -0.01, -1.71], ["Zr", -1.87, 0.02, -1.71], ["O", -0.01, 0.01, -2.69], ["O", -0.01, -0.01, 2.7], ["O", 1.94, 1.83, -0.54], ["O", -1.95, -1.82, -0.54], ["O", 2.0, -1.83, -0.65], ["O", -1.99, 1.84, -0.63], ["O", 1.77, -1.87, 2.07], ["O", -1.79, 1.87, 2.07], ["O", 1.85, 1.88, 2.14], ["O", -1.88, -1.88, 2.14], ["O", -0.02, -3.62, 0.0], ["O", 0.0, 3.64, 0.0]]}}}, "notes": {"on all the methods": ["Charges from +6 to −2 were calculated, in a supercell of 60 atoms whose images lie 9.6 Å apart. There, at one mean-value k-point, away from Γ, VASP relaxed 82 defect structures with PBEsol, and then, with r²SCAN, the best at each charge that the defect held. A relaxation stops, often at its first step in the second functional, once it is predicted to gain under 4 meV more in the first or 8 meV in the second (16 after its first step), and that gain is counted. One that runs out of steps may have up to 50 meV left. The size correction (after Kumagai and Oba) uses a static permittivity of 18 to 76 by axis. Of the structures in PBEsol, 28 began from random distortions, at charges of +6, +2 and 0. Where PBEsol left other forms near the best there, the lowest few were relaxed in r²SCAN too. Last, seven in PBEsol began from the best structure of a nearby charge, which led to a lower state at a charge of +5 and +4. That stage, with its finds carried to nearby charges, lowered the first supercell's own state by 0.37 eV at +5 and 0.17 eV at +4.", "No charge more positive than +6 was calculated, though it may reach one, so a level may be missing, and the formation energy too high.", "An electron that might trap itself beside it wasn't sought.", "Only the nearest neighbours are listed, so longer bonds may be left out.", "Every value leaves out spin–orbit coupling, which in r²SCAN hardly changes the host's gap.", "The host was relaxed with its symmetry kept. On a coarser k-mesh that both codes took, VASP's gap with the supercell's PAW files differs from our DFT code's in HSE06 by +0.002 eV (+0.0%), and in DD-RSH-CAM by +0.007 eV (+0.1%).", "DD-RSH-CAM's share of exact exchange comes from the electronic permittivity in r²SCAN, and wasn't made self-consistent. Fitted to the screening in the random-phase approximation on r²SCAN's bands, its inverse range is 1.49 Å⁻¹.", "The search can still miss a lower structure. In 91 settled defects of a random sample, twelve further random starting structures at each charge that they held lowered the least energy at some Fermi level by over 0.1 eV in 11, in r²SCAN's first supercell. The median of those falls was 0.4 eV (17% of the gap), and the largest 1.9 eV. Counting unstable charges too, 27 of 424 states fell by over 0.1 eV. This record's values include no such further random structures.", "At a charge of +5 and +4, the search's last stage replaced its earlier state, for a gain of under 0.5 eV. That earlier state could still be the lower in a larger supercell or a hybrid.", "To scale any error here, 0.1 eV is 1.8% of this crystal's gap in HSE06. The tests and other runs of ours that the methods' notes cite mostly used earlier builds of the programs."], "on r²SCAN": ["Aligned by the mean electrostatic potential, HSE06's valence-band top lies 0.72 eV below r²SCAN's, and its conduction-band bottom 0.40 eV above r²SCAN's, whose gap is 4.59 eV with the supercell's settings. Unless it is said below, a deep level stays put while those edges move, so its depth changes by that edge's shift.", "With r²SCAN, VASP also relaxed the states that are stable or nearly so in a larger supercell, of 144 atoms whose images lie 12.7 Å apart, and corrected them likewise. That changed their energies by −0.09 eV at +6, +0.45 eV at +5, +0.27 eV at +4, −0.24 eV at +3, −0.33 eV at +2, −0.01 eV at +1 and −0.10 eV at 0. The results include those changes, while the structures are the first cell's. Any other charge takes the change of the nearest one that was repeated. Counting from the valence-band top, the first cell alone gave (+6/0) at 2.49 eV. A still larger cell might move (+2/0) by up to as much again, either way.", "The level (+6/+2) takes more than one electron at once (negative U), and there the charge +5 lies 1.89 eV higher, +4 lies 1.16 eV higher and +3 lies 1.07 eV higher. The level (+2/0) takes more than one electron at once (negative U), and there the charge +1 lies 0.96 eV higher.", "At a charge of 0, it has 4 Zr at 2.39 to 2.53 Å and 6 O at 2.69 to 2.79 Å, where O had 4 Zr at 2.07 to 2.40 Å and 6 O at 2.61 Å. At a charge of +2, it has 1 O at 1.67 Å, where O had 4 Zr at 2.07 to 2.40 Å (of which 4 Zr are now 2.40 to 2.70 Å away), and one O atom has moved 1.1 Å towards the defect's site. At a charge of +6, it has 3 O at 1.56 Å, where O had 4 Zr at 2.07 to 2.40 Å (of which 4 Zr are now 2.75 to 4.62 Å away), and lies 2.0 Å off the site, and one O atom has moved 2.0 Å towards the defect's site.", "At a charge of +6 the correction for the cell's size is 2.3 eV. It takes the charge as a point, and hasn't been tested here at so high a charge, so what rests on that state is less sure than usual.", "With the Fermi level at the valence-band top, the formation energy is −7.80 eV at a charge of +5, −6.08 eV at +4 and −3.70 eV at +3. By these runs those charges are never stable.", "O₂ is taken as no richer than at 1000 K and 1 bar, and all else is at 0 K. With the Fermi level less than 2.02 eV above the valence-band top its energy is below zero, so it would form until it had pushed the Fermi level back.", "The size correction reaches 2.3 eV in the first supercell, so the energy at a charge of +6 is less sure. HSE06 often makes so wide a gap too narrow, by a few tenths of an eV or, in the widest, by over 2 eV, so levels may lie further from one edge or both than is given, and one just inside the true gap may be missed. The edges' error also passes into the formation energies of charged states, and of those with a shallow or localised carrier.", "The chemical potentials rest on energies at 0 K in r²SCAN, by our DFT code, of the elements, the host and any competing phases, each relaxed within its symmetry and searched for lower magnetic states in small cells. Those phases were picked from lists of known and predicted crystals by earlier calculations and learned potentials' estimates, so one may have been missed. Unmeasured cells that seem to be only the host with a little of the guest weren't counted.", "The formation energy depends only on the difference between the two chemical potentials, and other pairs may give the same.", "At a charge of +6 it has moved so far that it is really an interstitial beside a vacancy."], "on HSE06": ["Our DFT code then relaxed the perfect cell and eight of the defect's structures in HSE06, on the same lattice. The perfect cell's atoms moved by up to 0.02 Å, which gained 0.02 eV, and the defect's structures were given the same moves beforehand. The valence-band top and the gap of 5.71 eV are HSE06's by our DFT code for the crystal's own cell, whose atoms were relaxed likewise, but on a k-mesh and with its symmetry kept. That hardly changed the gap.", "At each structure's end our DFT code searched for a lower electronic state, with the net spin free. The atoms were held in that search, so it can miss a state that is lower only once they have moved. For the states that count it found none more than 0.03 eV lower.", "With r²SCAN, VASP also relaxed the states that are stable or nearly so in a larger supercell, of 144 atoms whose images lie 12.7 Å apart, and corrected them likewise. That changed their energies by −0.09 eV at +6, +0.45 eV at +5, +0.27 eV at +4, −0.24 eV at +3, −0.33 eV at +2, −0.01 eV at +1 and −0.10 eV at 0. HSE06 wasn't run in that cell, and its energies at those charges are given the same changes. A still larger cell might move a level by up to as much again, either way. Any other charge takes the change of the nearest one that was repeated.", "As the Fermi level rises through the gap, the defect's charge goes from +6 to +2, then 0. (+6/+2) lies 2.53 eV above the valence-band top and 3.18 eV below the conduction-band bottom. It takes more than one electron at once (negative U), and there the charge +5 lies 2.06 eV higher, +4 lies 1.14 eV higher and +3 lies 1.30 eV higher. (+2/0) lies 2.60 eV above the valence-band top and 3.10 eV below the conduction-band bottom. It takes more than one electron at once (negative U), and there the charge +1 lies 1.15 eV higher. No negative state was found to be stable in the gap.", "Counting from the valence-band top, the study from r²SCAN's energies, in the same gap, has (+6/+2) at 2.46 eV; (+2/0) at 2.55 eV.", "At a charge of 0, it has 4 Zr at 2.40 to 2.54 Å and 6 O at 2.69 to 2.80 Å, where O had 4 Zr at 2.07 to 2.41 Å and 6 O at 2.61 Å. At a charge of +2, it has 1 O at 1.65 Å, where O had 4 Zr at 2.07 to 2.41 Å (of which 4 Zr are now 2.43 to 2.69 Å away), and one O atom has moved 1.0 Å towards the defect's site.", "The defect's own relaxation in HSE06 gained 0.03 eV at +6, 0.05 eV at +5, 0.05 eV at +4, 0.03 eV at +3, 0.03 eV at +2, 0.02 eV at +1 and 0.02 eV at 0.", "At a charge of +6 the correction for the cell's size is 0.8 eV. It takes the charge as a point, and hasn't been tested here at so high a charge, so what rests on that state is less sure than usual.", "HSE06 often makes so wide a gap too narrow, by a few tenths of an eV or, in the widest, by over 2 eV, so levels may lie further from one edge or both than is given, and one just inside the true gap may be missed."], "on DD-RSH-CAM": ["Our DFT code then relaxed the perfect cell and eight of the defect's structures in DD-RSH-CAM, on the same lattice. The perfect cell's atoms moved by up to 0.03 Å, which gained 0.08 eV, and the defect's structures were given the same moves beforehand. The valence-band top and the gap of 6.64 eV are DD-RSH-CAM's by our DFT code for the crystal's own cell, whose atoms were relaxed likewise, but on a k-mesh and with its symmetry kept. That widened the gap by 0.03 eV. DD-RSH-CAM's share of exact exchange falls from 100% at short range to 20% at long range, which is the inverse of the crystal's electronic permittivity, and is half way between at 0.3 Å. Where a band edge is made of d levels whose shell isn't full, DD-RSH-CAM's gap can be far too wide: by 1 to 3 eV in the monoxides from MnO to NiO (Liu et al., 2020, J. Phys.: Condens. Matter 32, 015502). In our tests it is 0.7 eV too wide in TiO₂, whose shell is empty, and in LiCoO₂, whose cobalt has no moment, it is 6.5 eV where HSE06 gives 4.2.", "At each structure's end our DFT code searched for a lower electronic state, with the net spin free. The atoms were held in that search, so it can miss a state that is lower only once they have moved. For the states that count it found none more than 0.03 eV lower.", "With r²SCAN, VASP also relaxed the states that are stable or nearly so in a larger supercell, of 144 atoms whose images lie 12.7 Å apart, and corrected them likewise. That changed their energies by −0.09 eV at +6, +0.45 eV at +5, +0.27 eV at +4, −0.24 eV at +3, −0.33 eV at +2, −0.01 eV at +1 and −0.10 eV at 0. DD-RSH-CAM wasn't run in that cell, and its energies at those charges are given the same changes. A still larger cell might move a level by up to as much again, either way. Any other charge takes the change of the nearest one that was repeated.", "As the Fermi level rises through the gap, the defect's charge goes from +6 to +2, then 0. (+6/+2) lies 3.13 eV above the valence-band top and 3.50 eV below the conduction-band bottom. It takes more than one electron at once (negative U), and there the charge +5 lies 2.21 eV higher, +4 lies 1.23 eV higher and +3 lies 1.44 eV higher. (+2/0) lies 3.18 eV above the valence-band top and 3.45 eV below the conduction-band bottom. It takes more than one electron at once (negative U), and there the charge +1 lies 1.23 eV higher. No negative state was found to be stable in the gap.", "Counting from the valence-band top, the study from r²SCAN's energies, in HSE06's gap of 5.7 eV, has (+6/+2) at 2.46 eV; (+2/0) at 2.55 eV. That puts (+6/+2) 3.25 eV and (+2/0) 3.16 eV below HSE06's conduction-band bottom.", "At a charge of 0, it has 4 Zr at 2.41 to 2.56 Å and 6 O at 2.70 to 2.82 Å, where O had 4 Zr at 2.06 to 2.42 Å and 6 O at 2.62 Å. At a charge of +2, it has 1 O at 1.64 Å, where O had 4 Zr at 2.06 to 2.42 Å (of which 4 Zr are now 2.43 to 2.71 Å away), and one O atom has moved 1.0 Å towards the defect's site. At a charge of +6, it has 3 O at 1.53 Å, where O had 4 Zr at 2.06 to 2.42 Å (of which 4 Zr are now 2.75 to 4.62 Å away), and lies 1.9 Å off the site, and one O atom has moved 2.1 Å towards the defect's site.", "The defect's own relaxation in DD-RSH-CAM gained 0.10 eV at +6, 0.15 eV at +5, 0.14 eV at +4, 0.09 eV at +3, 0.09 eV at +2, 0.07 eV at +1 and 0.06 eV at 0.", "At a charge of +6 the correction for the cell's size is 0.8 eV. It takes the charge as a point, and hasn't been tested here at so high a charge, so what rests on that state is less sure than usual."]}, "run_times": ["HSE06 single point, with a search for lower states, in our DFT code (60 atoms): 186 s on 8 vCPUs (AMD EPYC).", "HSE06 relaxation, with a search for lower states, in our DFT code, 9 runs (60 atoms): 112 to 1,759 s each on 8 vCPUs (AMD EPYC, Intel Xeon).", "HSE06 band edges of the host in our DFT code (6 atoms): 7 s on 16 vCPUs (AMD EPYC).", "HSE06 relaxation of the host's own cell in our DFT code (6 atoms): 18 s on 8 vCPUs (AMD EPYC).", "HSE06 band edges of the host in our DFT code (6 atoms): 16 s on 8 vCPUs (AMD EPYC).", "DD-RSH-CAM single point, with a search for lower states, in our DFT code (60 atoms): 276 s on 8 vCPUs (AMD EPYC).", "DD-RSH-CAM relaxation, with a search for lower states, in our DFT code, 9 runs (60 atoms): 160 to 3,226 s each on 8 vCPUs (AMD EPYC, Intel Xeon).", "DD-RSH-CAM band edges of the host in our DFT code (6 atoms): 8 s on 16 vCPUs (AMD EPYC).", "DD-RSH-CAM relaxation of the host's own cell in our DFT code (6 atoms): 31 s on 8 vCPUs (Intel Xeon).", "DD-RSH-CAM band edges of the host in our DFT code (6 atoms): 13 s on 8 vCPUs (AMD EPYC).", "HSE06 single point of a reference in our DFT code, 2 runs (2 to 32 atoms): 10 to 114 s each on 8 vCPUs (AMD EPYC).", "r²SCAN single point, with a search for lower states, in our DFT code, 4 runs (60 atoms): 42 to 90 s each on 8 vCPUs (Intel Xeon).", "r²SCAN single point of a reference in our DFT code, 2 runs (2 to 32 atoms): 9 to 12 s each on 8 vCPUs (AMD EPYC).", "G₀W₀ of the host in our DFT code (6 atoms): 6 s on 16 vCPUs (AMD EPYC).", "G₀W₀ of a doped supercell in our DFT code, 2 runs (60 atoms): 61 to 101 s each on 16 vCPUs (AMD EPYC, Intel Xeon)."]}